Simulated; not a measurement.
{"formula": "CrFe2Ir9", "space_group": "P4/mmm", "property": "magnetic ground state among collinear orders", "method": {"name": "r²SCAN", "program": "dft", "known_error": "On metals of V to Ni other than oxides and halides in our tests, it told rightly whether a magnet has a net moment or is an antiferromagnet in 82 of 96, made strong magnets' net moments 14% too large on average, and gave moments to 13 of 22 that have no magnetic order. Its competing phases and elements may have used any of our builds. Put on one zero, their energies agreed within 0.13 meV per atom in nine of ten, but about one magnetic run in fifty ended in another state."}, "notes": ["The moments are spins alone, and a site's is that within a sphere whose radius is about 0.4 of its atom's shortest bond.", "A label such as Ir1 counts that element's sites, in the structure's order.", "The values with spin–orbit coupling rest on a further run, with no atom moved and the spins started along c. All the others leave it out.", "r²SCAN puts the magnetic metals Cr, Fe and Co too low in energy beside many of their compounds, so one that has been made can seem unstable, most of all where that element is among its competing phases.", "Plain r²SCAN's moments in the antiferromagnetic metals that we tested were about right where the measured ones are large, but 1 to 2 μB too high where those are about 2 μB or less. Plain r²SCAN also gives moments, small or large, to many metals that have no magnetic order."], "caution": "Some of these results are doubtful; see the notes after them.", "values": {"magnetic_order": "antiferromagnetic", "kind_of_order_is_decided_in_this_method": true, "net_moment_μB_per_formula_unit": 0.0, "site_moments_μB": {"Cr": [2.17, -2.17], "Fe": [3.22, -3.22], "Ir1": [0.22, -0.22], "Ir3": [0.19, -0.19], "Ir4": [0.28, -0.28]}, "with_spin_orbit": {"sizes_of_spin_moments_μB": {"Cr": 2.19, "Fe": 3.2, "Ir": {"from": 0.0, "to": 0.28}}}, "without_it_on_the_same_k_points": {"sizes_of_spin_moments_μB": {"Cr": 2.17, "Fe": 3.22, "Ir": {"from": 0.0, "to": 0.29}}}, "list_of_orders": [{"order": "the ground state's order (spins opposed in all of the Cr–Fe pairs at 3.80 Å and 1/5 of the Fe–Fe pairs at 3.81 Å)", "energy_meV_per_magnetic_atom": -31}, {"order": "spins opposed in half of the Cr–Fe pairs at 3.80 Å and 1/5 of the Fe–Fe pairs at 3.81 Å", "energy_meV_per_magnetic_atom": -25}, {"order": "spins opposed in none of the Cr–Fe pairs at 3.80 Å and 1/5 of the Fe–Fe pairs at 3.81 Å", "energy_meV_per_magnetic_atom": -18.9}, {"order": "Cr opposed to Fe (spins opposed in all of the Cr–Fe pairs at 3.80 Å and none of the Fe–Fe pairs at 3.81 Å)", "energy_meV_per_magnetic_atom": -12.2}, {"order": "parallel spins", "energy_meV_per_magnetic_atom": 0}]}, "structure": {"cell": {"a": 3.81, "c": 11.398}, "sites": [["Cr", "1a", 0, 0, 0], ["Fe", "2g", 0, 0, 0.3372], ["Ir", "1c", 0.5, 0.5, 0], ["Ir", "2e", 0, 0.5, 0.5], ["Ir", "2h", 0.5, 0.5, 0.3323], ["Ir", "4i", 0, 0.5, 0.1649]], "relaxed_in": "r²SCAN", "starting_structure": "a calculated one from the Alexandria database"}, "ground_state": {"method": "r²SCAN", "program": "dft", "energy_above_hull_meV_per_atom": 24}, "notes_on_the_results": {"notes": ["By their coarse meshes of k-points, the list's energies can be several meV off.", "Spins are opposed in all of the Fe–Fe pairs at 3.71 Å and in none of the Cr–Cr pairs at 3.81 Å. The spins form alternating (001) layers, 3.8 Å apart.", "This is the lowest state found from 19 collinear starts. The list's distances and energies, per Cr or Fe atom, are from rougher runs with fewer k-points, on the structure relaxed from parallel spins. With the two compared states relaxed and with the full k-points, this state lies 33 meV per Cr or Fe atom below parallel spins. The list leaves out further states, from −15.3 up."]}}